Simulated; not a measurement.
{"formula": "Rb4NaPa3Se8", "space_group": "R-3m", "property": "band gap", "method": {"name": "HSE06, without phonons or spin–orbit coupling", "program": "dft", "known_error": "We have no test on such magnets, and in our tests on four magnetic dioxides of actinides HSE06 missed the measured gap by 0.3 eV on average."}, "notes": ["HSE06 with spin–orbit coupling isn't set up here for magnets.", "Spin–orbit coupling, which is left out, splits a partly filled f shell, and may change this gap markedly.", "The remaining notes are on the crystal's structure and ground state.", "Few compounds of Pa have been made, so a missing competing phase is likelier than usual.", "A partly filled 5f shell has several states in r²SCAN, and a calculation can end in one that is up to 0.1 eV per atom above the lowest, with another gap and another ranking of the magnetic orders.", "r²SCAN puts the filled 5f levels of protactinium too high and the empty ones too low, so the real gap may be much wider than r²SCAN's.", "r²SCAN+rVV10 can choose the wrong magnetic order, or give one to a crystal that really has none."], "caution": "The crystal's structure or ground state is in some doubt; see the notes after the results.", "values": {"band_gap_eV": 0.17, "gap_type": null, "least_direct_gap_eV": null, "band_gap_with_spin_orbit_eV": null}, "structure": {"cell": {"a": 8.583, "c": 23.678}, "sites": [["Rb", "3a", 0, 0, 0], ["Rb", "9e", 0.5, 0, 0], ["Na", "3b", 0, 0, 0.5], ["Pa", "9d", 0.5, 0, 0.5], ["Se", "6c", 0, 0, 0.2343], ["Se", "18h", 0.1599, 0.8401, 0.1003]], "relaxed_in": "r²SCAN+rVV10", "starting_structure": "a calculated one from the Alexandria database"}, "ground_state": {"method": "r²SCAN+rVV10", "program": "dft", "energy_above_hull_meV_per_atom": 21, "band_gap_eV": 0.31, "band_gap_with_spin_orbit_eV": 0.25, "magnetic_order": "antiferromagnetic", "kind_of_order_is_decided_in_this_method": false}, "notes_on_the_results": {"notes": ["Whether the gap is direct is left open, since the calculated cell, of 32 atoms, is nearly 8 copies of a smaller one, whose bands it folds together.", "The remaining notes are on the crystal's structure and ground state.", "The ground state's moments on protactinium are the spins alone, without the orbital moments that spin–orbit coupling brings. The real moments on protactinium, and their order, may be quite different, or they may vanish.", "In its magnetic order, a distortion strains the crystal by up to 0.5% and shifts atoms by up to 0.05 Å, which is averaged out in the structure that is given.", "The ground state's band edges weren't searched for again with spin–orbit coupling, so its gap with that may be too wide."]}, "run_times": {"this_property": ["HSE06 single point with band energies, 2 runs (32 atoms, 4 k-points, bands at 4 k-points, spin-polarised): 19 to 65 min each on 32 vCPUs (Intel Xeon).", "PBEsol+U single point, with its SCF unconverged, 2 runs (32 atoms, 4 k-points, spin-polarised): 4.3 to 5.2 min each on 4 vCPUs (Intel Xeon).", "PBEsol+U single point (32 atoms, 4 k-points, spin-polarised): 6.2 min on 16 vCPUs (Intel Xeon).", "PBEsol+U single point (32 atoms, 4 k-points, spin-polarised): 2.6 min on 4 vCPUs (Intel Xeon).", "PBEsol+U search for the lowest filling of the orbitals (32 atoms, 4 k-points, spin-polarised, light settings): 48 min on 16 vCPUs (Intel Xeon).", "Together these used 60 vCPU-hours."]}}